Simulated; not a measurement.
{"formula": "LiTaO3", "space_group": "P-1", "property": "large polarons", "method": {"name": "r²SCAN, by Fröhlich's model and Feynman's solution of it, from the band masses, the Born charges and the vibrations at Γ", "program": "dft", "known_error": "In our tests on six simple semiconductors and halides, the electrons' coupling lay within 20% of the value that follows from measurements in five (listed by Devreese, arXiv:cond-mat/0004497) and was half of it in CuCl (whose measured phonon we took from memory), and holes, edges of d or f bands and compounds of Pb, Bi or Po weren't tested."}, "notes": ["Spin–orbit coupling is left out. Where an edge is made of the levels of Ta, other than s levels, it can change that carrier's mass severalfold, and the other values change with the mass.", "Masses are in electron masses, at the polar phonons' energy from each band edge, and α is the Fröhlich coupling. The model leaves out short-range forces, which can trap a carrier whatever its α.", "Here k is in the reciprocal vectors of the cell that is given.", "The remaining notes are on the crystal's structure and ground state.", "In a wide-gap oxide of Ti, V, Nb, Ta, Mo or W, the gap in r²SCAN is typically 0 to 15% below the measured edge of absorption, by our tests."], "caution": "Some of these results are doubtful; see the notes after them.", "structure": {"cell": {"a": 5.082, "b": 5.159, "c": 5.316, "alpha": 77.25, "beta": 64.97, "gamma": 79.41}, "sites": [["Li", "2i", 0.2043, 0.4563, 0.1637], ["Ta", "2i", 0.3287, 0.0209, 0.8138], ["O", "2i", 0.0268, 0.7714, 0.9433], ["O", "2i", 0.3308, 0.1974, 0.4553], ["O", "2i", 0.4552, 0.7588, 0.1064]], "relaxed_in": "r²SCAN", "starting_structure": "a calculated one from the Alexandria database"}, "values": {"electron_frohlich_coupling": null, "electron_polaron_binding_meV": null, "electron_polaron_mass_m_e": null, "hole_frohlich_coupling": null, "hole_polaron_binding_meV": null, "hole_polaron_mass_m_e": null, "mean_longitudinal_polar_phonon_meV": 85}, "ground_state": {"method": "r²SCAN", "program": "dft", "energy_above_hull_meV_per_atom": 63, "magnetic_order": "none"}, "notes_on_the_results": {"notes": ["ε∞ is 3.61 and ε₀ is 12.9, and 1/ε∞ − 1/ε₀, as a mean over directions, is 0.199. The longitudinal polar modes that screen most lie between 63 and 96 meV.", "Electrons, at a point near k = (−0.18, 0.1, 0.35): the conductivity mass is 4.3, and α uses ⟨√m⟩² = 5.3. Summed over the polar modes, α is 5.91, and with a mean phonon of 84 meV the length √(ħ/2mω) is 2.9 Å. The polaron is bound by 555 meV, and its mass is 60. With the band's anisotropy, the coupling is taken to add to the polaron's mass as α = 6.96 would in a round band. By direction and band, the masses run from about 2.6 to 19 or more, so one mass stands for them only roughly. The polaron's binding and mass are unsure, since so strongly coupled a carrier may well trap itself and hop, which a large polaron's model doesn't describe. None of these numbers for the electrons counts as a value, since in r²SCAN another valley at the zone-boundary point k = (0.5, 0, 0.5), or a flat stretch of the band, lies within 0.05 eV of their edge, and the model leaves that out.", "Holes, at a point near k = (0.23, 0.05, 0.33): the conductivity mass is 1.7, and α uses ⟨√m⟩² = 2.1. Summed over the polar modes, α is 3.62, and with a mean phonon of 85 meV the length √(ħ/2mω) is 4.6 Å. The polaron is bound by 325 meV, and its mass is 5.1. With the band's anisotropy, the coupling is taken to add to the polaron's mass as α = 4.44 would in a round band. By direction and band, the masses run from about 0.91 to 8.8 or more, so one mass stands for them only roughly. So heavy a carrier, with so short a length, may really be a small polaron, which this model doesn't describe. None of these numbers for the holes counts as a value, since in r²SCAN another valley at a point near k = (0.25, 0.03, −0.18), or a flat stretch of the band, lies within 0.05 eV of their edge, and the model leaves that out.", "The remaining notes are on the crystal's structure and ground state.", "The crystal lies 63 meV per atom above another structure of this formula, a measured one (COD 2101846) in space group R3c."]}, "run_times": {"this_property": ["r²SCAN DFPT Γ-point phonons, permittivity and Born charges with their ground state (10 atoms, 80 k-points, further k-points of its own for the field's response): 16 s on 16 vCPUs (AMD EPYC).", "r²SCAN single point with band energies, 2 runs (10 atoms, 80 k-points, bands at 393 k-points): 7 to 8 s each on 16 vCPUs (AMD EPYC).", "r²SCAN single point with band energies, 7 runs (10 atoms, 80 k-points): from 6 s (bands at 1 k-point) to 9 s (bands at 37 k-points) on 4 vCPUs (AMD EPYC), summing to 49 s.", "Together these used 12 vCPU-minutes."]}}